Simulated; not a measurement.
{"formula": "La3Ni8Zn", "space_group": "R3m", "property": "relaxed structure and formation energy", "method": {"name": "r²SCAN", "program": "dft", "known_error": "On alloys and other crystals with few anions or none in our tests, it missed measured formation enthalpies by 0.05 eV per atom and volumes by 1.5% on average. Its competing phases and elements may have used any of our builds. Put on one zero, their energies agreed within 0.13 meV per atom in nine of ten, but about one magnetic run in fifty ended in another state."}, "notes": ["A learned potential took the relaxation's first steps, and DFT finished it. No distortion of lower symmetry was looked for, except any that an order of spins or orbitals brings, so the crystal may be unstable against one.", "The hull is built from a list of measured and predicted phases of these elements, in the same method. Most of those were relaxed by a learned potential and then loosely by DFT, which in a few left the potential's cell as it was.", "In our tests the cohesive energies of 22 transition metals missed by 0.4 eV per atom on average, and a compound carries its elements' errors in proportion.", "The states at the Fermi level are averaged over about 0.1 eV.", "A label such as La1 counts that element's sites, in the structure's order.", "The formation energy is relative to double hcp La, ferromagnetic fcc Ni and hcp Zn.", "Our list of phases has no other structure of this formula, so none was compared."], "values": {"formation_energy_eV_per_atom": -0.259, "energy_above_hull_meV_per_atom": 37, "cohesive_energy_eV_per_atom": 4.47, "band_gap_eV": 0.0, "states_at_fermi_level_per_eV_per_atom": 0.52, "unenhanced_sommerfeld_coefficient_mJ_per_K2_per_mol_of_atoms": 1.23, "density_g_per_cm3": 8.64, "volume_Å3_per_atom": 15.25, "magnetic_order": "none", "dimensions_of_bonding": 3, "is_polar": true, "nearest_neighbours_Å": {"Ni–Ni": 2.46, "Ni–Zn": 2.74, "La–Ni": 2.81}, "neighbours": {"La1": "12 Ni (3 at 2.81, 3 at 2.94 and 6 at 3.00 Å), 3 Zn at 2.99 Å and 1 La at 3.20 Å", "La2": "12 Ni (9 at 2.97 and 3 at 3.08 Å) and 4 La (1 at 3.20 and 3 at 3.21 Å)", "La3": "12 Ni (6 at 2.87, 3 at 3.01 and 3 at 3.27 Å), 1 Zn at 3.06 Å and 3 La at 3.21 Å", "Ni1": "6 Ni (3 at 2.46 and 3 at 2.51 Å), 3 Zn at 2.92 Å and 3 La at 2.94 Å [icosahedron]", "Ni2": "6 Ni at 2.59 Å and 6 La (3 at 2.97 and 3 at 3.01 Å) [icosahedron]", "Ni3": "6 Ni at 2.49 to 2.59 Å, 1 Zn at 2.74 Å and 5 La (2 at 2.97, 2 at 3.00 and 1 at 3.27 Å) [icosahedron]", "Ni4": "6 Ni at 2.46 to 2.59 Å, 4 La (1 at 2.81, 2 at 2.87 and 1 at 3.08 Å) and 2 Zn at 3.04 Å [icosahedron]", "Zn": "12 Ni (3 at 2.74, 3 at 2.92 and 6 at 3.04 Å) and 4 La (3 at 2.99 and 1 at 3.06 Å)"}, "lowest_mixture_of_other_formulas": [{"formula": "La2Ni7", "space_group": "P6_3/mmc", "share_of_atoms": 0.441, "formation_energy_eV_per_atom": -0.257, "structure_is_from": "the Materials Project"}, {"formula": "LaNi2Zn", "space_group": "R-3m", "share_of_atoms": 0.333, "formation_energy_eV_per_atom": -0.358, "structure_is_from": "OQMD"}, {"formula": "La7Ni16", "space_group": "I-42m", "share_of_atoms": 0.226, "formation_energy_eV_per_atom": -0.278, "structure_is_from": "the Materials Project"}], "energy_above_that_mixture_meV_per_atom": 37}, "structure": {"cell": {"a": 5.039, "c": 24.964}, "sites": [["La", "3a", 0, 0, 0], ["La", "3a", 0, 0, 0.1282], ["La", "3a", 0, 0, 0.5158], ["Ni", "3a", 0, 0, 0.3171], ["Ni", "3a", 0, 0, 0.8186], ["Ni", "9b", 0.1689, 0.8311, 0.3987], ["Ni", "9b", 0.1679, 0.8321, 0.904], ["Zn", "3a", 0, 0, 0.6385]], "relaxed_in": "r²SCAN", "before_relaxation": {"source": "a calculated one from the Alexandria database", "space_group": "R3m", "cell": {"a": 5.089, "c": 25.155}, "sites": [["La", "3a", 0, 0, 0], ["La", "3a", 0, 0, 0.1285], ["La", "3a", 0, 0, 0.5154], ["Ni", "3a", 0, 0, 0.3174], ["Ni", "3a", 0, 0, 0.8184], ["Ni", "9b", 0.1685, 0.8315, 0.3992], ["Ni", "9b", 0.1679, 0.8321, 0.9035], ["Zn", "3a", 0, 0, 0.6379]]}}, "notes_on_the_results": {"notes": ["The relaxed crystal is itself among the listed phases, one from Alexandria.", "No lower state came from starting with parallel spins."]}, "run_times": {"relaxation_and_ground_state": ["The learned potential PET-OMat, first guess at the structure, which DFT may not use (12 atoms): 7 s on 4 vCPUs (AMD EPYC).", "r²SCAN single point, 5 runs (12 atoms): from 17 s (196 k-points, light settings) to 41 s (500 k-points) on 4 vCPUs, summing to 2.3 min.", "r²SCAN relaxation (12 atoms, 242 k-points, 6 steps): 19 s on 16 vCPUs (AMD EPYC).", "r²SCAN single point with band energies (12 atoms, 256 k-points, bands at 150 k-points): 14 s on 16 vCPUs (AMD EPYC).", "Together these used 19 vCPU-minutes."]}}